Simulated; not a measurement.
{"formula": "Ba3In2Sn9", "space_group": "Immm", "property": "Bader charges", "method": {"name": "r²SCAN, with Bader's analysis of the density", "program": "our DFT code", "known_error": "In our tests on over 100 crystals, our DFT code's and VASP's mean charges of an element differed by 0.01 e in the median, and by about 0.3 e at most, in perchlorates, where our DFT code's match a calculation with all the electrons."}, "notes": ["Sites are numbered by element in the order of the structure's list, and are given only where an element's atoms differ by 0.05 e or more.", "A Bader charge is not an oxidation state: in a salt it's usually smaller, and in an alloy it also counts how the atoms share the space.", "Our own script averages the atoms' charges, and gives any maximum of the density on a bond between two like atoms of a non-metal or metalloid to those atoms.", "Electrons between the atoms, as in an electride, count as an atom's unless the density has a maximum there.", "The values leave out spin–orbit coupling.", "The remaining notes are on the crystal's structure and ground state.", "r²SCAN puts grey tin, the reference for Sn, about 0.1 eV per atom too far below white tin, the metal (against the real difference in Mehl et al., arXiv:2010.07168). So a metal's formation energy can be about 0.1 eV too high for each Sn atom, as our fit to measured intermetallics also finds, with a wide scatter. That changes its energy above the hull only where elemental Sn is a competing phase."], "values": {"mean_charges_e": {"Ba": 1.25, "In": -0.07, "Sn": -0.4}, "charges_of_unlike_sites_e": {"Ba1": 1.28, "Ba2": 1.23, "Sn1": -0.25, "Sn2": -0.37, "Sn3": -0.47}, "mean_basin_volumes_Å3": {"Ba": 29.7, "In": 28.0, "Sn": 33.5}}, "structure": {"cell": {"a": 5.27, "b": 11.645, "c": 14.571}, "sites": [["Ba", "2a", 0, 0, 0], ["Ba", "4i", 0, 0, 0.3071], ["In", "4h", 0, 0.1857, 0.5], ["Sn", "2d", 0.5, 0, 0.5], ["Sn", "8l", 0, 0.2755, 0.15], ["Sn", "8l", 0, 0.3603, 0.3473]], "relaxed_in": "r²SCAN", "starting_structure": "a calculated one from the Alexandria database"}, "ground_state": {"method": "r²SCAN", "program": "our DFT code", "energy_above_hull_meV_per_atom": 95, "magnetic_order": "none"}, "run_times": {"this_property": ["Our DFT code, r²SCAN single point with Bader charges (14 atoms, 288 k-points): 34 s on 16 vCPUs (Intel Xeon)."]}}